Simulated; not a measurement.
{"formula": "Cr2P2O7", "space_group": "C2/m", "property": "magnetic ordering temperature, exchange couplings and magnons", "method": {"name": "r²SCAN+U (U = 1 eV on Cr) fit to collinear orders' energies, with a classical Monte Carlo", "program": "The DFT code and UppASD 6.0.2", "known_error": "On oxides and fluorides with a U it was mostly too low, and came within a quarter of the measured ordering temperature for 7 of 9 in our first test but only 1 of 11 in a second, where it gave 0.1 to 2 times the measured one, and it was far too high for a ferromagnetic iodide."}, "notes": ["The couplings are from the energies of collinear orders, with the relaxed crystal held. 20 runs were made, in cells of up to 22 atoms. The k-meshes have 36 to 80 points.", "The magnons are from linear spin-wave theory without anisotropy.", "The Curie–Weiss temperature is much rougher than an ordering temperature, and can have the wrong sign where couplings compete.", "A coupling's neighbours are the number of such pairs that an atom of its first site has, on average.", "With the same couplings, quantum spins S would have mean-field and Curie–Weiss temperatures (S + 1)/S times as large as these classical ones.", "With a U the couplings and magnons may still be too strong. Classical spins order too low, which can hide that in the temperature.", "The remaining notes are on the crystal's structure and ground state.", "In our tests on oxides, the gap in r²SCAN with a U missed measured ones by 0.5 eV on average, and was about as often too wide as too narrow.", "r²SCAN+U can choose the wrong magnetic order, or give one to a crystal that really has none."], "values": {"neel_temperature_K": 25, "mean_field_temperature_K": 45, "curie_weiss_temperature_K": -15, "model_keeps_the_order": true, "magnon_bandwidth_meV": 6.9, "fastest_magnon_speed_km_per_s": 2.2, "slowest_magnon_speed_km_per_s": 0.93, "mean_spins_with_what_they_induce_μB": {"Cr": 4.0}, "chief_couplings": [{"pair": "Cr–Cr", "distance_Å": 3.17, "neighbours": 1, "spins": "opposed", "J_meV": -6.32}, {"pair": "Cr–Cr", "distance_Å": 3.67, "neighbours": 2, "spins": "parallel", "J_meV": 1.52}, {"pair": "Cr–Cr", "distance_Å": 4.58, "neighbours": 2, "spins": "opposed", "J_meV": -0.27}, {"pair": "Cr–Cr", "distance_Å": 4.93, "neighbours": 2, "spins": "opposed", "J_meV": 0.25}, {"pair": "Cr–Cr", "distance_Å": 5.26, "neighbours": 1, "spins": "opposed", "J_meV": -1.28}, {"pair": "Cr–Cr", "distance_Å": 5.49, "neighbours": 4, "spins": "opposed", "J_meV": -0.02}, {"pair": "Cr–Cr", "distance_Å": 5.58, "neighbours": 2, "spins": "parallel", "J_meV": -0.01}, {"pair": "Cr–Cr", "distance_Å": 6.4, "neighbours": 4, "spins": "parallel", "J_meV": 0.28}, {"pair": "Cr–Cr", "distance_Å": 6.97, "neighbours": 2, "spins": "parallel", "J_meV": -0.06}, {"pair": "Cr–Cr", "distance_Å": 7.04, "neighbours": 2, "spins": "parallel", "J_meV": -0.01}, {"pair": "Cr–Cr", "distance_Å": 7.09, "neighbours": 2, "spins": "opposed", "J_meV": -0.01}]}, "structure": {"cell": {"a": 7.04, "b": 8.429, "c": 4.584, "beta": 108.35}, "sites": [["Cr", "4g", 0, 0.3118, 0], ["P", "4i", 0.1986, 0, 0.4097], ["O", "2c", 0, 0, 0.5], ["O", "4i", 0.3683, 0, 0.7189], ["O", "8j", 0.2022, 0.1497, 0.2299]], "relaxed_in": "r²SCAN+U (U = 1 eV on Cr)", "starting_structure": "a calculated one from the Alexandria database"}, "ground_state": {"method": "r²SCAN+U", "program": "dft", "energy_above_hull_meV_per_atom": 45, "magnetic_order": "antiferromagnetic"}, "notes_on_the_results": {"notes": ["They are fitted to E = −Σ J e·e over pairs of unit vectors, so a positive J favours parallel spins. There are 11 couplings, out to 7.1 Å, which take in those of longer bonds. The fit has no separate term for one bond within that reach, at 6.68 Å, so its coupling is either missing or taken in by others. The fit misses the energies by 0.00 meV per spin, where those energies span 12 meV per spin.", "All of one atom's couplings add up to: Cr +11.8 meV. In such a sum each counts as positive where it favours this order. In the model, parallel spins lie 7.8 meV per spin above this order, with the structure held.", "In the model this order is stable against every small turn, so no spiral, canting or other order lies lower.", "The remaining notes are on the crystal's structure and ground state.", "Another structure of this formula, a measured one (COD 2100551) in space group C2/c, lies 6 meV per atom below the crystal."]}, "run_times": {"this_property": ["r²SCAN+U single point, 13 runs (spin-polarised): from 16 s (11 atoms, 80 k-points) to 35 s (22 atoms, 40 k-points) on 4 vCPUs (AMD EPYC), summing to 5.0 min.", "r²SCAN+U single point, 7 runs (22 atoms, 40 k-points, spin-polarised): 7 to 16 s each on 16 vCPUs (AMD EPYC), summing to 69 s.", "UppASD, classical Heisenberg Monte Carlo temperature scan with the model's ground state and spin waves (4 spins and 48 couplings per cell, supercells of some thousands of spins): 27 s on 16 vCPUs (AMD EPYC).", "Together these used 45 vCPU-minutes."]}}